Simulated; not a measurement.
{"formula": "RhPd3B2", "space_group": "C2/m", "property": "electric field gradients and quadrupole couplings", "method": {"name": "r²SCAN", "program": "our DFT code", "known_error": "In our tests on 74 crystals, 83 quadrupole couplings of various elements lay typically 10% from the measured ones, and within 25% four times in five, though small ones can be far off."}, "notes": ["The gradients are for atoms at rest. Vzz is the tensor's principal value of largest size. A coupling is the size of eQVzz/h, for the isotope's tabulated quadrupole moment Q (Stone, IAEA, INDC(NDS)-0833, 2021). A site's number counts its element's sites in the structure's order."], "caution": "Some of these results are doubtful; see the notes after them.", "structure": {"cell": {"a": 12.411, "b": 3.25, "c": 8.366, "beta": 117.44}, "sites": [["Rh", "4i", 0.0733, 0, 0.1808], ["Pd", "4i", 0.1753, 0, 0.5462], ["Pd", "4i", 0.2886, 0, 0.9103], ["Pd", "4i", 0.4384, 0, 0.2924], ["B", "4i", 0.1108, 0, 0.9214], ["B", "4i", 0.3709, 0, 0.6486]], "relaxed_in": "r²SCAN", "starting_structure": "a calculated one from the Alexandria database"}, "values": {"sites": {"Rh": {"Vzz_1e21_V_per_m2": -10.4, "asymmetry": 0.16}, "Pd1": {"Vzz_1e21_V_per_m2": -5.84, "asymmetry": 0.28, "isotope": "105Pd", "quadrupole_coupling_size_MHz": 93.3, "highest_NQR_line_MHz": 27.6}, "Pd2": {"Vzz_1e21_V_per_m2": -5.75, "asymmetry": 0.16, "isotope": "105Pd", "quadrupole_coupling_size_MHz": 91.8, "highest_NQR_line_MHz": 27.4}, "Pd3": {"Vzz_1e21_V_per_m2": 2.25, "asymmetry": 0.87, "isotope": "105Pd", "quadrupole_coupling_size_MHz": 35.9, "highest_NQR_line_MHz": 9.69}, "B1": {"Vzz_1e21_V_per_m2": -0.7, "asymmetry": 0.26, "Vzz_axis": "towards a neighbouring Rh", "isotope": "11B", "quadrupole_coupling_size_MHz": 0.686, "highest_NQR_line_MHz": 0.347}, "B2": {"Vzz_1e21_V_per_m2": 0.7, "asymmetry": 0.8, "Vzz_axis": "at 74° to its shortest bond (to Rh)", "isotope": "11B", "quadrupole_coupling_size_MHz": 0.689, "highest_NQR_line_MHz": 0.38}}}, "ground_state": {"method": "r²SCAN", "program": "our DFT code", "energy_above_hull_meV_per_atom": 38, "magnetic_order": "none"}, "notes_on_the_results": {"notes": ["By Löwdin's projections, B1's p orbital along the axis of Vzz holds 0.85 electrons, and the two across it 0.80 each on average; B2's p orbital along the axis of Vzz holds 0.79 electrons, and the two across it 0.83 each on average. These counts move charge from anions to cations, so they compare only between sites with like neighbours, and to about 0.03 electron. In our tests an imbalance of under 0.2 electron followed the gradient poorly.", "The gradient at Pd1, Pd2 and Pd3 is what is left of large parts that cancel. In our repeats of gradients over 0.3 × 10²¹ V/m² that passed our other checks, our DFT code's and VASP's sizes differed by over a quarter at 3 of 36 sites of Pd and 12 of 55 of Pt.", "At Rh, Pd1, Pd2 and Pd3, a coarser mesh of k-points may change the gradient by up to a quarter, or by 0.04 × 10²¹ V/m² where it is small.", "Where the asymmetry is near 1, Vzz's sign and axis say little."]}, "run_times": {"this_property": ["Our DFT code, r²SCAN single point with electric field gradients, 2 runs (12 atoms): 13 s (1,323 k-points) and 15 s (675 k-points) on 16 vCPUs.", "Our DFT code, r²SCAN single point (12 atoms, 675 k-points): 20 s on 16 vCPUs (AMD EPYC).", "Together these used 13 vCPU-minutes."]}}